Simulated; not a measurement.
{"formula": "PbCd(SeO3)2", "space_group": "R-3", "property": "effective masses", "method": {"name": "r²SCAN without spin–orbit coupling or phonons, as the bare bands' conductivity masses, averaged over each edge's carriers at 300 K", "program": "The DFT code and BoltzTraP2 26.3.1"}, "notes": ["A carrier's mass is the harmonic mean over directions.", "The distance to the next band is the least at one k-point, among the states within 0.1 eV of the edge.", "Spin–orbit coupling on its heavy atoms can change the masses markedly.", "Coordinates of k are in the reciprocal axes of the conventional cell.", "The remaining notes are on the crystal's structure and ground state.", "The gap in r²SCAN is typically 20 to 30% too narrow, by our tests.", "With spin–orbit coupling a gap in r²SCAN is usually too narrow, so it needn't be nearer the real one than the gap without."], "caution": "Some of these results are doubtful; see the notes after them.", "structure": {"cell": {"a": 5.537, "c": 17.45}, "sites": [["Pb", "3a", 0, 0, 0], ["Cd", "3b", 0, 0, 0.5], ["Se", "6c", 0, 0, 0.2073], ["O", "18f", 0.0331, 0.4125, 0.9152]], "relaxed_in": "r²SCAN", "starting_structure": "a calculated one from the Alexandria database"}, "values": {"electron_mass_mₑ": 0.73, "electron_masses_by_direction_mₑ": {"in the ab plane": 0.76, "along c": 0.66}, "electron_density_of_states_mass_mₑ": 0.86, "effective_density_of_conduction_states_at_300_K_per_cm3": 2e+19, "conduction_bottom_at": "Γ", "distance_to_the_next_conduction_band_eV": 0.77, "hole_mass_mₑ": 4.9, "hole_masses_by_direction_mₑ": {"in the ab plane": 4.7, "along c": 5.2}, "hole_density_of_states_mass_mₑ": 10, "effective_density_of_valence_states_at_300_K_per_cm3": 8.3e+20, "valence_top_at": "near k = (0.08, 0.08, 1.5)", "distance_to_the_next_valence_band_eV": 0.19}, "ground_state": {"method": "r²SCAN", "program": "dft", "energy_above_hull_meV_per_atom": 61, "magnetic_order": "none"}, "notes_on_the_results": {"notes": ["HSE06 puts the valence top at Γ, so the holes' masses may differ from these."], "on_the_method": {"known_error": "We have no test on bands as narrow as its holes', whose masses depend strongly on the functional, and whose real carriers often hop as small polarons."}}, "run_times": {"this_property": ["r²SCAN single point with band energies, 2 runs (10 atoms, 4×4×4 k-mesh): 5 s (bands at 1 k-point) and 11 s (bands at 74 k-points) on 4 vCPUs (Intel Xeon).", "r²SCAN single point with band energies, 4 runs (10 atoms, 4×4×4 k-mesh): from 6 s (bands at 298 k-points) to 10 s (bands at 320 k-points) on 16 vCPUs (Intel Xeon), summing to 30 s.", "BoltzTraP2, band interpolation and Boltzmann transport (10 atoms, 3 bands, 596 irreducible k-points): 7 s on 4 vCPUs (Intel Xeon).", "Together these used 9.5 vCPU-minutes."]}}